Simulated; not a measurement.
{"material": "amorphous Si₀.₆Nb₀.₄O₁.₆N₀.₄ on GaN", "family": "amorphous insulators on GaN and silicon carbide", "design": {"channel": "GaN", "host": "Si", "guest": "Nb", "share": 0.4, "nitrogen": 0.2}, "what": "one periodic stack of amorphous Si₀.₆Nb₀.₄O₁.₆N₀.₄ and GaN(0001), with two interfaces", "formula": "Ga120Nb16H18N138O70Si24", "method": "Quenched from the melt with the learned potential PET-MAD, and partly relaxed in r²SCAN with the channel's inner planes held. The barriers use this stack's line-up, HSE06 edges for the channel, and dielectric-dependent PBE0 edges for the vibrating glass. The channel is two mirrored halves, whose backs are capped with hydrogen and face each other across a gap.", "check_against_measurements": {"summary": "Barriers for holes were compared with 18 photoemission values from three groups, mostly of simple oxides on GaN. A change of insulator within one group's values was 0.63 eV off, against 1.03 eV for predicting no change, but among the metal oxides alone it was hardly better than predicting no change. Barriers for electrons failed the same check (1.6 eV off, no better than no change), and oxynitrides, the interface's own dipole and the other properties are unchecked.", "properties": {"barrier for holes": {"bar": "missed, with an error in a change of 0.63 eV, where 0.5 was allowed and predicting no change gives 1.03", "least_change_taken_as_resolved": "0.65 eV"}}, "failed": {"barrier for electrons": "an error in a change of 1.63 eV, against a bar of 0.50 and 1.60 for predicting no change"}}, "known_limit": "Against 12 measured cases on GaN and SiC, ten of this method's conduction edges were within about 0.8 eV, as often high as low. MgO's was about 3 eV too low, and that of an oxide of Al and Ti 1.5 eV too high. So a change in the barrier for electrons between insulators was no better than predicting none.", "caveats": ["By our own rule, a cell is partly crystallised if its cations' strongest Bragg peak is over half a perfect crystal's. Glassy ones have 0.15 to 0.4 of it, and some lie between.", "The hybrid's gaps of these glasses can miss those of real films by about 2 eV either way. Silica's is 9.9 eV against a measured 8.9 (Afanas'ev and Stesmans, 2000), and MgO's barriers on GaN are 2.3 eV for holes and 0.1 for electrons, against a measured 1.2 and 2.8 (Supardan and colleagues, 2019)."], "against_photoemission": "This very pair wasn't compared. In the check's SiO₂ on GaN, the barrier for holes is within 0.1 eV of the median of 2 series of measurements (whose values span 1.2 eV). Nitrogen moves the valence edge, and this design may miss by another amount.", "quench_ps": 13.8, "partly_crystallised": false, "strongest_bragg_peak_of_the_cations": 0.275, "barriers_ev": {"electrons": 1.49, "holes": 0.551}, "r2scan_gap_at_one_k_point_ev": 1.843, "largest_force_left_ev_angstrom": 0.088, "structure_from_learned_potential": {"lattice_angstrom": [[9.567, 5.524, 0.0], [-9.567, 5.524, 0.0], [0.0, 0.0, 47.595]], "sites_fractional": [["Ga", 0.0037, 0.5001, 0.5891], ["Ga", 0.1664, 0.834, 0.5891], ["Ga", 0.0014, 0.0026, 0.5886], ["Ga", 0.1681, 0.3347, 0.5883], ["Ga", 0.333, 0.6715, 0.5883], ["Ga", 0.3311, 0.1639, 0.5913], ["Ga", 0.502, 0.5023, 0.5827], ["Ga", 0.6597, 0.8272, 0.5878], ["Ga", 0.5014, 0.0013, 0.5898], ["Ga", 0.6727, 0.3312, 0.5905], ["Ga", 0.8356, 0.672, 0.5909], ["Ga", 0.8324, 0.1604, 0.5894], ["N", 0.1679, 0.6676, 0.5747], ["N", 0.3342, 0.0012, 0.5766], ["N", 0.1713, 0.1704, 0.5757], ["N", 0.3356, 0.5053, 0.5758], ["N", 0.4966, 0.8347, 0.5747], ["N", 0.5024, 0.3327, 0.578], ["N", 0.6693, 0.6652, 0.5743], ["N", 0.8293, 0.993, 0.5754], ["N", 0.6683, 0.1653, 0.5756], ["N", 0.835, 0.5029, 0.578], ["N", 0.0004, 0.835, 0.5762], ["N", 0.999, 0.3303, 0.5762], ["Ga", 0.1668, 0.6672, 0.5344], ["Ga", 0.3336, 0.9997, 0.5354], ["Ga", 0.1676, 0.1669, 0.5349], ["Ga", 0.3323, 0.5011, 0.5339], ["Ga", 0.4995, 0.8341, 0.5343], ["Ga", 0.5002, 0.331, 0.5349], ["Ga", 0.669, 0.6683, 0.5336], ["Ga", 0.833, 0.9993, 0.5347], ["Ga", 0.6668, 0.1658, 0.5349], ["Ga", 0.8336, 0.5008, 0.5358], ["Ga", 0.0001, 0.8335, 0.5351], ["Ga", 0.9993, 0.3327, 0.535], ["N", 0.0, 0.5, 0.5215], ["N", 0.1667, 0.8333, 0.5215], ["N", 0.0, 0.0, 0.5215], ["N", 0.1667, 0.3333, 0.5215], ["N", 0.3333, 0.6667, 0.5215], ["N", 0.3333, 0.1667, 0.5215], ["N", 0.5, 0.5, 0.5215], ["N", 0.6667, 0.8333, 0.5215], ["N", 0.5, 0.0, 0.5215], ["N", 0.6667, 0.3333, 0.5215], ["N", 0.8333, 0.6667, 0.5215], ["N", 0.8333, 0.1667, 0.5215], ["Ga", 0.0, 0.5, 0.4804], ["Ga", 0.1667, 0.8333, 0.4804], ["Ga", 0.0, 0.0, 0.4804], ["Ga", 0.1667, 0.3333, 0.4804], ["Ga", 0.3333, 0.6667, 0.4804], ["Ga", 0.3333, 0.1667, 0.4804], ["Ga", 0.5, 0.5, 0.4804], ["Ga", 0.6667, 0.8333, 0.4804], ["Ga", 0.5, 0.0, 0.4804], ["Ga", 0.6667, 0.3333, 0.4804], ["Ga", 0.8333, 0.6667, 0.4804], ["Ga", 0.8333, 0.1667, 0.4804], ["N", 0.1667, 0.6667, 0.4669], ["N", 0.3333, 1.0, 0.4669], ["N", 0.1667, 0.1667, 0.4669], ["N", 0.3333, 0.5, 0.4669], ["N", 0.5, 0.8333, 0.4669], ["N", 0.5, 0.3333, 0.4669], ["N", 0.6667, 0.6667, 0.4669], ["N", 0.8333, 1.0, 0.4669], ["N", 0.6667, 0.1667, 0.4669], ["N", 0.8333, 0.5, 0.4669], ["N", 0.0, 0.8333, 0.4669], ["N", 1.0, 0.3333, 0.4669], ["Ga", 0.1667, 0.6667, 0.4258], ["Ga", 0.3333, 1.0, 0.4258], ["Ga", 0.1667, 0.1667, 0.4258], ["Ga", 0.3333, 0.5, 0.4258], ["Ga", 0.5, 0.8333, 0.4258], ["Ga", 0.5, 0.3333, 0.4258], ["Ga", 0.6667, 0.6667, 0.4258], ["Ga", 0.8333, 1.0, 0.4258], ["Ga", 0.6667, 0.1667, 0.4258], ["Ga", 0.8333, 0.5, 0.4258], ["Ga", 0.0, 0.8333, 0.4258], ["Ga", 1.0, 0.3333, 0.4258], ["N", 0.0, 0.5, 0.4124], ["N", 0.1667, 0.8333, 0.4124], ["N", 0.0, 0.0, 0.4124], ["N", 0.1667, 0.3333, 0.4124], ["N", 0.3333, 0.6667, 0.4124], ["N", 0.3333, 0.1667, 0.4124], ["N", 0.5, 0.5, 0.4124], ["N", 0.6667, 0.8333, 0.4124], ["N", 0.5, 0.0, 0.4124], ["N", 0.6667, 0.3333, 0.4124], ["N", 0.8333, 0.6667, 0.4124], ["N", 0.8333, 0.1667, 0.4124], ["Ga", 0.0, 0.5, 0.3712], ["Ga", 0.1667, 0.8333, 0.3712], ["Ga", 0.0, 0.0, 0.3712], ["Ga", 0.1667, 0.3333, 0.3712], ["Ga", 0.3333, 0.6667, 0.3712], ["Ga", 0.3333, 0.1667, 0.3712], ["Ga", 0.5, 0.5, 0.3712], ["Ga", 0.6667, 0.8333, 0.3712], ["Ga", 0.5, 0.0, 0.3712], ["Ga", 0.6667, 0.3333, 0.3712], ["Ga", 0.8333, 0.6667, 0.3712], ["Ga", 0.8333, 0.1667, 0.3712], ["N", 0.1667, 0.6667, 0.3578], ["N", 0.3333, 1.0, 0.3578], ["N", 0.1667, 0.1667, 0.3578], ["N", 0.3333, 0.5, 0.3578], ["N", 0.5, 0.8333, 0.3578], ["N", 0.5, 0.3333, 0.3578], ["N", 0.6667, 0.6667, 0.3578], ["N", 0.8333, 1.0, 0.3578], ["N", 0.6667, 0.1667, 0.3578], ["N", 0.8333, 0.5, 0.3578], ["N", 0.0, 0.8333, 0.3578], ["N", 1.0, 0.3333, 0.3578], ["H", 0.3333, 1.0, 0.3364], ["H", 0.1667, 0.1667, 0.3364], ["H", 0.3333, 0.5, 0.3364], ["H", 0.5, 0.8333, 0.3364], ["H", 0.6667, 0.6667, 0.3364], ["H", 0.6667, 0.1667, 0.3364], ["H", 0.8333, 0.5, 0.3364], ["H", 0.0, 0.8333, 0.3364], ["H", 1.0, 0.3333, 0.3364], ["Ga", 0.9963, 0.5028, 0.0002], ["Ga", 0.168, 0.8335, 0.0018], ["Ga", 0.9946, 0.9935, 0.003], ["Ga", 0.1551, 0.3289, 0.0024], ["Ga", 0.333, 0.6664, 0.9998], ["Ga", 0.3261, 0.1634, 0.003], ["Ga", 0.4963, 0.4962, 0.9996], ["Ga", 0.6658, 0.8302, 0.998], ["Ga", 0.4992, 0.0008, 0.9972], ["Ga", 0.656, 0.3287, 0.9985], ["Ga", 0.8305, 0.6639, 0.0013], ["Ga", 0.8245, 0.1686, 0.9973], ["N", 0.1686, 0.6653, 0.0143], ["N", 0.3346, 0.0009, 0.0133], ["N", 0.1575, 0.1641, 0.0144], ["N", 0.3259, 0.4941, 0.0127], ["N", 0.501, 0.8348, 0.012], ["N", 0.4939, 0.3305, 0.0139], ["N", 0.6624, 0.664, 0.0139], ["N", 0.8298, 0.0015, 0.0117], ["N", 0.6614, 0.1662, 0.0133], ["N", 0.824, 0.4932, 0.0132], ["N", 0.0001, 0.8333, 0.0156], ["N", 0.9927, 0.3331, 0.0128], ["Ga", 0.1672, 0.6661, 0.0548], ["Ga", 0.3346, 0.9997, 0.0545], ["Ga", 0.1654, 0.1662, 0.0557], ["Ga", 0.3332, 0.5, 0.0544], ["Ga", 0.5008, 0.8344, 0.0536], ["Ga", 0.5008, 0.3339, 0.0547], ["Ga", 0.6663, 0.6668, 0.0545], ["Ga", 0.8318, 0.0004, 0.0539], ["Ga", 0.6659, 0.1667, 0.0539], ["Ga", 0.8316, 0.4985, 0.0543], ["Ga", 0.0002, 0.8331, 0.0557], ["Ga", 0.9979, 0.3332, 0.0544], ["N", 0.0, 0.5, 0.068], ["N", 0.1667, 0.8333, 0.068], ["N", 0.0, 0.0, 0.068], ["N", 0.1667, 0.3333, 0.068], ["N", 0.3333, 0.6667, 0.068], ["N", 0.3333, 0.1667, 0.068], ["N", 0.5, 0.5, 0.068], ["N", 0.6667, 0.8333, 0.068], ["N", 0.5, 0.0, 0.068], ["N", 0.6667, 0.3333, 0.068], ["N", 0.8333, 0.6667, 0.068], ["N", 0.8333, 0.1667, 0.068], ["Ga", 0.0, 0.5, 0.1091], ["Ga", 0.1667, 0.8333, 0.1091], ["Ga", 0.0, 0.0, 0.1091], ["Ga", 0.1667, 0.3333, 0.1091], ["Ga", 0.3333, 0.6667, 0.1091], ["Ga", 0.3333, 0.1667, 0.1091], ["Ga", 0.5, 0.5, 0.1091], ["Ga", 0.6667, 0.8333, 0.1091], ["Ga", 0.5, 0.0, 0.1091], ["Ga", 0.6667, 0.3333, 0.1091], ["Ga", 0.8333, 0.6667, 0.1091], ["Ga", 0.8333, 0.1667, 0.1091], ["N", 0.1667, 0.6667, 0.1226], ["N", 0.3333, 1.0, 0.1226], ["N", 0.1667, 0.1667, 0.1226], ["N", 0.3333, 0.5, 0.1226], ["N", 0.5, 0.8333, 0.1226], ["N", 0.5, 0.3333, 0.1226], ["N", 0.6667, 0.6667, 0.1226], ["N", 0.8333, 1.0, 0.1226], ["N", 0.6667, 0.1667, 0.1226], ["N", 0.8333, 0.5, 0.1226], ["N", 0.0, 0.8333, 0.1226], ["N", 1.0, 0.3333, 0.1226], ["Ga", 0.1667, 0.6667, 0.1637], ["Ga", 0.3333, 1.0, 0.1637], ["Ga", 0.1667, 0.1667, 0.1637], ["Ga", 0.3333, 0.5, 0.1637], ["Ga", 0.5, 0.8333, 0.1637], ["Ga", 0.5, 0.3333, 0.1637], ["Ga", 0.6667, 0.6667, 0.1637], ["Ga", 0.8333, 1.0, 0.1637], ["Ga", 0.6667, 0.1667, 0.1637], ["Ga", 0.8333, 0.5, 0.1637], ["Ga", 0.0, 0.8333, 0.1637], ["Ga", 1.0, 0.3333, 0.1637], ["N", 0.0, 0.5, 0.1772], ["N", 0.1667, 0.8333, 0.1772], ["N", 0.0, 0.0, 0.1772], ["N", 0.1667, 0.3333, 0.1772], ["N", 0.3333, 0.6667, 0.1772], ["N", 0.3333, 0.1667, 0.1772], ["N", 0.5, 0.5, 0.1772], ["N", 0.6667, 0.8333, 0.1772], ["N", 0.5, 0.0, 0.1772], ["N", 0.6667, 0.3333, 0.1772], ["N", 0.8333, 0.6667, 0.1772], ["N", 0.8333, 0.1667, 0.1772], ["Ga", 0.0, 0.5, 0.2183], ["Ga", 0.1667, 0.8333, 0.2183], ["Ga", 0.0, 0.0, 0.2183], ["Ga", 0.1667, 0.3333, 0.2183], ["Ga", 0.3333, 0.6667, 0.2183], ["Ga", 0.3333, 0.1667, 0.2183], ["Ga", 0.5, 0.5, 0.2183], ["Ga", 0.6667, 0.8333, 0.2183], ["Ga", 0.5, 0.0, 0.2183], ["Ga", 0.6667, 0.3333, 0.2183], ["Ga", 0.8333, 0.6667, 0.2183], ["Ga", 0.8333, 0.1667, 0.2183], ["N", 0.1667, 0.6667, 0.2317], ["N", 0.3333, 1.0, 0.2317], ["N", 0.1667, 0.1667, 0.2317], ["N", 0.3333, 0.5, 0.2317], ["N", 0.5, 0.8333, 0.2317], ["N", 0.5, 0.3333, 0.2317], ["N", 0.6667, 0.6667, 0.2317], ["N", 0.8333, 1.0, 0.2317], ["N", 0.6667, 0.1667, 0.2317], ["N", 0.8333, 0.5, 0.2317], ["N", 0.0, 0.8333, 0.2317], ["N", 1.0, 0.3333, 0.2317], ["H", 0.3333, 1.0, 0.2532], ["H", 0.1667, 0.1667, 0.2532], ["H", 0.3333, 0.5, 0.2532], ["H", 0.5, 0.8333, 0.2532], ["H", 0.6667, 0.6667, 0.2532], ["H", 0.6667, 0.1667, 0.2532], ["H", 0.8333, 0.5, 0.2532], ["H", 0.0, 0.8333, 0.2532], ["H", 1.0, 0.3333, 0.2532], ["N", 0.024, 0.6423, 0.8246], ["Si", 0.1701, 0.5906, 0.6977], ["N", 0.6925, 0.0537, 0.7919], ["O", 0.522, 0.8647, 0.8532], ["N", 0.1773, 0.9563, 0.7904], ["N", 0.5944, 0.4175, 0.8649], ["O", 0.0889, 0.5752, 0.8753], ["Nb", 0.4313, 0.3187, 0.9356], ["Si", 0.9363, 0.2354, 0.9358], ["N", 0.8787, 0.7018, 0.9636], ["Si", 0.8254, 0.6211, 0.7611], ["O", 0.3828, 0.668, 0.9619], ["Si", 0.5635, 0.7803, 0.8752], ["O", 0.3238, 0.7083, 0.6313], ["Si", 0.5644, 0.6825, 0.7933], ["O", 0.4168, 0.9444, 0.8061], ["Si", 0.1365, 0.1467, 0.9474], ["N", 0.9417, 0.9273, 0.8384], ["Nb", 0.8832, 0.0512, 0.8722], ["Nb", 0.286, 0.3676, 0.7972], ["Si", 0.1763, 0.3114, 0.8575], ["O", 0.8009, 0.6801, 0.7321], ["O", 0.6504, 0.6313, 0.6831], ["Nb", 0.515, 0.6595, 0.9406], ["N", 0.5606, 0.8342, 0.6741], ["Si", 0.3979, 0.8322, 0.7817], ["O", 0.2643, 0.7242, 0.717], ["O", 0.8042, 0.6998, 0.6283], ["O", 0.1817, 0.2042, 0.7721], ["N", 0.5429, 0.1516, 0.8413], ["O", 0.1059, 0.0126, 0.736], ["O", 0.5444, 0.6381, 0.8615], ["Nb", 0.6168, 0.0314, 0.8296], ["O", 0.9737, 0.624, 0.7605], ["N", 0.0728, 0.4471, 0.7172], ["O", 0.9209, 0.1182, 0.9125], ["Nb", 0.6008, 0.6185, 0.7236], ["O", 0.6982, 0.7913, 0.8121], ["Si", 0.4933, 0.8257, 0.6413], ["O", 0.1644, 0.8225, 0.9639], ["O", 0.3719, 0.3442, 0.6657], ["O", 0.46, 0.981, 0.6914], ["O", 0.3314, 0.3947, 0.868], ["O", 0.8701, 0.7253, 0.7905], ["O", 0.2341, 0.0889, 0.6833], ["O", 0.8454, 0.7923, 0.9149], ["O", 0.1682, 0.3622, 0.8256], ["O", 0.2798, 0.1721, 0.965], ["Si", 0.989, 0.4141, 0.8857], ["Si", 0.8489, 0.8205, 0.9482], ["Nb", 0.1036, 0.3326, 0.739], ["O", 0.4676, 0.6678, 0.7185], ["O", 0.687, 0.2906, 0.6279], ["O", 0.6603, 0.2127, 0.7394], ["Si", 0.0933, 0.9865, 0.8556], ["O", 0.92, 0.2034, 0.751], ["Nb", 0.6368, 0.2841, 0.8747], ["O", 0.2356, 0.7266, 0.7774], ["O", 0.4704, 0.517, 0.8026], ["O", 0.7302, 0.8817, 0.8811], ["O", 0.0178, 0.04, 0.6259], ["O", 0.8361, 0.1335, 0.6274], ["O", 0.1966, 0.2646, 0.7133], ["O", 0.1445, 0.8006, 0.6268], ["O", 0.8988, 0.6689, 0.8708], ["Nb", 0.3607, 0.0885, 0.8155], ["O", 0.3202, 0.2361, 0.8182], ["N", 0.5184, 0.9849, 0.6299], ["Si", 0.9595, 0.7681, 0.8978], ["O", 0.7412, 0.1328, 0.6787], ["N", 0.5889, 0.7634, 0.6244], ["N", 0.8453, 0.4009, 0.868], ["O", 0.1125, 0.1442, 0.8626], ["Nb", 0.0809, 0.7377, 0.7916], ["O", 0.6014, 0.2892, 0.959], ["Si", 0.6459, 0.1708, 0.9449], ["O", 0.2316, 0.4499, 0.7676], ["Si", 0.3589, 0.19, 0.6615], ["O", 0.0725, 0.249, 0.958], ["N", 0.4909, 0.4856, 0.9601], ["O", 0.0059, 0.543, 0.963], ["Si", 0.7154, 0.976, 0.6874], ["N", 0.8341, 0.9499, 0.6686], ["O", 0.4756, 0.9184, 0.7534], ["Nb", 0.46, 0.8506, 0.7134], ["O", 0.0514, 0.3187, 0.8731], ["O", 0.9815, 0.3791, 0.9188], ["O", 0.493, 0.7418, 0.9061], ["O", 0.0008, 0.9877, 0.9567], ["O", 0.4928, 0.2592, 0.9071], ["N", 0.8053, 0.1977, 0.9586], ["Si", 0.9304, 0.0857, 0.6456], ["N", 0.6924, 0.806, 0.9581], ["Si", 0.2281, 0.131, 0.716], ["Si", 0.8657, 0.8592, 0.8071], ["O", 0.0262, 0.7026, 0.9185], ["O", 0.6687, 0.1907, 0.911], ["O", 0.0529, 0.5215, 0.6259], ["O", 0.1154, 0.6535, 0.673], ["O", 0.6194, 0.6826, 0.7627], ["O", 0.2142, 0.3788, 0.6258], ["O", 0.4753, 0.2059, 0.7829], ["O", 0.4581, 0.7405, 0.7951], ["Si", 0.9606, 0.576, 0.8565], ["O", 0.2626, 0.5386, 0.6783], ["O", 0.5114, 0.4312, 0.73], ["O", 0.492, 0.4972, 0.9099], ["O", 0.2325, 0.2246, 0.9203], ["N", 0.7922, 0.1138, 0.851], ["O", 0.3769, 0.1714, 0.7301], ["Si", 0.4972, 0.4867, 0.8751], ["O", 0.5101, 0.2181, 0.6718], ["O", 0.033, 0.2158, 0.6665], ["N", 0.6865, 0.9548, 0.7225], ["O", 0.3336, 0.1464, 0.6293], ["O", 0.9414, 0.9754, 0.7816], ["O", 0.0694, 0.9253, 0.8875], ["Nb", 0.5498, 0.2905, 0.7498], ["Si", 0.022, 0.6889, 0.9525], ["Nb", 0.7138, 0.7569, 0.6537], ["O", 0.5247, 0.0256, 0.9589], ["Nb", 0.7216, 0.0877, 0.7533], ["O", 0.2364, 0.9957, 0.8461], ["Si", 0.1518, 0.6716, 0.6399], ["Nb", 0.6143, 0.1473, 0.6541], ["O", 0.7002, 0.4619, 0.7666], ["Si", 0.1021, 0.0308, 0.7705], ["Nb", 0.2148, 0.3646, 0.6636]]}, "structure_after_r2scan": {"lattice_angstrom": [[9.567, 5.524, 0.0], [-9.567, 5.524, 0.0], [0.0, 0.0, 47.595]], "sites_fractional": [["Ga", 0.0049, 0.5003, 0.5893], ["Ga", 0.1672, 0.8337, 0.5895], ["Ga", 0.0025, 0.0024, 0.589], ["Ga", 0.1687, 0.3346, 0.5896], ["Ga", 0.3345, 0.6715, 0.589], ["Ga", 0.3323, 0.1637, 0.5917], ["Ga", 0.5031, 0.503, 0.584], ["Ga", 0.6608, 0.8264, 0.5884], ["Ga", 0.5026, 0.0006, 0.5905], ["Ga", 0.6733, 0.3294, 0.5912], ["Ga", 0.8358, 0.6713, 0.5909], ["Ga", 0.8343, 0.1607, 0.5898], ["N", 0.1695, 0.668, 0.5748], ["N", 0.3354, 0.0011, 0.5768], ["N", 0.1726, 0.1709, 0.576], ["N", 0.3359, 0.5046, 0.5762], ["N", 0.4979, 0.8342, 0.5749], ["N", 0.5035, 0.3329, 0.5783], ["N", 0.6702, 0.6649, 0.5744], ["N", 0.8306, 0.9927, 0.5755], ["N", 0.6696, 0.1646, 0.5758], ["N", 0.8356, 0.5019, 0.5781], ["N", 0.0014, 0.8348, 0.5763], ["N", 0.0008, 0.3309, 0.5763], ["Ga", 0.1672, 0.6673, 0.5346], ["Ga", 0.3338, 0.9998, 0.5357], ["Ga", 0.1678, 0.1673, 0.5353], ["Ga", 0.3323, 0.501, 0.5345], ["Ga", 0.4995, 0.834, 0.5346], ["Ga", 0.5004, 0.3313, 0.5354], ["Ga", 0.6688, 0.668, 0.5339], ["Ga", 0.833, 0.9992, 0.535], ["Ga", 0.667, 0.1656, 0.5352], ["Ga", 0.8336, 0.5006, 0.536], ["Ga", 0.0002, 0.8335, 0.5353], ["Ga", 0.9996, 0.3327, 0.5353], ["N", 0.0, 0.5, 0.5215], ["N", 0.1667, 0.8333, 0.5215], ["N", 0.0, 0.0, 0.5215], ["N", 0.1667, 0.3333, 0.5215], ["N", 0.3333, 0.6667, 0.5215], ["N", 0.3333, 0.1667, 0.5215], ["N", 0.5, 0.5, 0.5215], ["N", 0.6667, 0.8333, 0.5215], ["N", 0.5, 0.0, 0.5215], ["N", 0.6667, 0.3333, 0.5215], ["N", 0.8333, 0.6667, 0.5215], ["N", 0.8333, 0.1667, 0.5215], ["Ga", 0.0, 0.5, 0.4804], ["Ga", 0.1667, 0.8333, 0.4804], ["Ga", 0.0, 0.0, 0.4804], ["Ga", 0.1667, 0.3333, 0.4804], ["Ga", 0.3333, 0.6667, 0.4804], ["Ga", 0.3333, 0.1667, 0.4804], ["Ga", 0.5, 0.5, 0.4804], ["Ga", 0.6667, 0.8333, 0.4804], ["Ga", 0.5, 0.0, 0.4804], ["Ga", 0.6667, 0.3333, 0.4804], ["Ga", 0.8333, 0.6667, 0.4804], ["Ga", 0.8333, 0.1667, 0.4804], ["N", 0.1667, 0.6667, 0.4669], ["N", 0.3333, 1.0, 0.4669], ["N", 0.1667, 0.1667, 0.4669], ["N", 0.3333, 0.5, 0.4669], ["N", 0.5, 0.8333, 0.4669], ["N", 0.5, 0.3333, 0.4669], ["N", 0.6667, 0.6667, 0.4669], ["N", 0.8333, 1.0, 0.4669], ["N", 0.6667, 0.1667, 0.4669], ["N", 0.8333, 0.5, 0.4669], ["N", 0.0, 0.8333, 0.4669], ["N", 1.0, 0.3333, 0.4669], ["Ga", 0.1667, 0.6667, 0.4258], ["Ga", 0.3333, 1.0, 0.4258], ["Ga", 0.1667, 0.1667, 0.4258], ["Ga", 0.3333, 0.5, 0.4258], ["Ga", 0.5, 0.8333, 0.4258], ["Ga", 0.5, 0.3333, 0.4258], ["Ga", 0.6667, 0.6667, 0.4258], ["Ga", 0.8333, 1.0, 0.4258], ["Ga", 0.6667, 0.1667, 0.4258], ["Ga", 0.8333, 0.5, 0.4258], ["Ga", 0.0, 0.8333, 0.4258], ["Ga", 1.0, 0.3333, 0.4258], ["N", 0.0, 0.5, 0.4124], ["N", 0.1667, 0.8333, 0.4124], ["N", 0.0, 0.0, 0.4124], ["N", 0.1667, 0.3333, 0.4124], ["N", 0.3333, 0.6667, 0.4124], ["N", 0.3333, 0.1667, 0.4124], ["N", 0.5, 0.5, 0.4124], ["N", 0.6667, 0.8333, 0.4124], ["N", 0.5, 0.0, 0.4124], ["N", 0.6667, 0.3333, 0.4124], ["N", 0.8333, 0.6667, 0.4124], ["N", 0.8333, 0.1667, 0.4124], ["Ga", 0.0, 0.5, 0.3712], ["Ga", 0.1667, 0.8333, 0.3712], ["Ga", 0.0, 0.0, 0.3712], ["Ga", 0.1667, 0.3333, 0.3712], ["Ga", 0.3333, 0.6667, 0.3712], ["Ga", 0.3333, 0.1667, 0.3712], ["Ga", 0.5, 0.5, 0.3712], ["Ga", 0.6667, 0.8333, 0.3712], ["Ga", 0.5, 0.0, 0.3712], ["Ga", 0.6667, 0.3333, 0.3712], ["Ga", 0.8333, 0.6667, 0.3712], ["Ga", 0.8333, 0.1667, 0.3712], ["N", 0.1667, 0.6667, 0.3578], ["N", 0.3333, 1.0, 0.3578], ["N", 0.1667, 0.1667, 0.3578], ["N", 0.3333, 0.5, 0.3578], ["N", 0.5, 0.8333, 0.3578], ["N", 0.5, 0.3333, 0.3578], ["N", 0.6667, 0.6667, 0.3578], ["N", 0.8333, 1.0, 0.3578], ["N", 0.6667, 0.1667, 0.3578], ["N", 0.8333, 0.5, 0.3578], ["N", 0.0, 0.8333, 0.3578], ["N", 1.0, 0.3333, 0.3578], ["H", 0.3333, 1.0, 0.3364], ["H", 0.1667, 0.1667, 0.3364], ["H", 0.3333, 0.5, 0.3364], ["H", 0.5, 0.8333, 0.3364], ["H", 0.6667, 0.6667, 0.3364], ["H", 0.6667, 0.1667, 0.3364], ["H", 0.8333, 0.5, 0.3364], ["H", 0.0, 0.8333, 0.3364], ["H", 1.0, 0.3333, 0.3364], ["Ga", 0.9979, 0.5042, 0.0002], ["Ga", 0.1693, 0.8348, 0.0018], ["Ga", 0.9967, 0.9951, 0.0024], ["Ga", 0.1563, 0.3295, 0.0013], ["Ga", 0.3344, 0.667, 0.9996], ["Ga", 0.3274, 0.1646, 0.0025], ["Ga", 0.4973, 0.4971, 0.9996], ["Ga", 0.6672, 0.8308, 0.9978], ["Ga", 0.5017, 0.0023, 0.9972], ["Ga", 0.6578, 0.3296, 0.9986], ["Ga", 0.8319, 0.6652, 0.001], ["Ga", 0.8267, 0.1703, 0.9976], ["N", 0.1702, 0.6667, 0.0143], ["N", 0.3366, 0.0024, 0.0132], ["N", 0.1591, 0.1652, 0.0143], ["N", 0.3269, 0.495, 0.0127], ["N", 0.5026, 0.8356, 0.012], ["N", 0.495, 0.3308, 0.0138], ["N", 0.6639, 0.6649, 0.0139], ["N", 0.8315, 0.0023, 0.0117], ["N", 0.6633, 0.1676, 0.0134], ["N", 0.8256, 0.4948, 0.0133], ["N", 0.0016, 0.835, 0.0155], ["N", 0.9948, 0.3347, 0.0129], ["Ga", 0.1676, 0.6664, 0.0547], ["Ga", 0.3349, 0.0, 0.0544], ["Ga", 0.1656, 0.1666, 0.0554], ["Ga", 0.3328, 0.4997, 0.0542], ["Ga", 0.5009, 0.8345, 0.0535], ["Ga", 0.5007, 0.3338, 0.0546], ["Ga", 0.6665, 0.6668, 0.0543], ["Ga", 0.832, 0.0003, 0.0538], ["Ga", 0.666, 0.1669, 0.0539], ["Ga", 0.8316, 0.4987, 0.0542], ["Ga", 0.0003, 0.8333, 0.0555], ["Ga", 0.9985, 0.3335, 0.0542], ["N", 0.0, 0.5, 0.068], ["N", 0.1667, 0.8333, 0.068], ["N", 0.0, 0.0, 0.068], ["N", 0.1667, 0.3333, 0.068], ["N", 0.3333, 0.6667, 0.068], ["N", 0.3333, 0.1667, 0.068], ["N", 0.5, 0.5, 0.068], ["N", 0.6667, 0.8333, 0.068], ["N", 0.5, 0.0, 0.068], ["N", 0.6667, 0.3333, 0.068], ["N", 0.8333, 0.6667, 0.068], ["N", 0.8333, 0.1667, 0.068], ["Ga", 0.0, 0.5, 0.1091], ["Ga", 0.1667, 0.8333, 0.1091], ["Ga", 0.0, 0.0, 0.1091], ["Ga", 0.1667, 0.3333, 0.1091], ["Ga", 0.3333, 0.6667, 0.1091], ["Ga", 0.3333, 0.1667, 0.1091], ["Ga", 0.5, 0.5, 0.1091], ["Ga", 0.6667, 0.8333, 0.1091], ["Ga", 0.5, 0.0, 0.1091], ["Ga", 0.6667, 0.3333, 0.1091], ["Ga", 0.8333, 0.6667, 0.1091], ["Ga", 0.8333, 0.1667, 0.1091], ["N", 0.1667, 0.6667, 0.1226], ["N", 0.3333, 1.0, 0.1226], ["N", 0.1667, 0.1667, 0.1226], ["N", 0.3333, 0.5, 0.1226], ["N", 0.5, 0.8333, 0.1226], ["N", 0.5, 0.3333, 0.1226], ["N", 0.6667, 0.6667, 0.1226], ["N", 0.8333, 1.0, 0.1226], ["N", 0.6667, 0.1667, 0.1226], ["N", 0.8333, 0.5, 0.1226], ["N", 0.0, 0.8333, 0.1226], ["N", 1.0, 0.3333, 0.1226], ["Ga", 0.1667, 0.6667, 0.1637], ["Ga", 0.3333, 1.0, 0.1637], ["Ga", 0.1667, 0.1667, 0.1637], ["Ga", 0.3333, 0.5, 0.1637], ["Ga", 0.5, 0.8333, 0.1637], ["Ga", 0.5, 0.3333, 0.1637], ["Ga", 0.6667, 0.6667, 0.1637], ["Ga", 0.8333, 1.0, 0.1637], ["Ga", 0.6667, 0.1667, 0.1637], ["Ga", 0.8333, 0.5, 0.1637], ["Ga", 0.0, 0.8333, 0.1637], ["Ga", 1.0, 0.3333, 0.1637], ["N", 0.0, 0.5, 0.1772], ["N", 0.1667, 0.8333, 0.1772], ["N", 0.0, 0.0, 0.1772], ["N", 0.1667, 0.3333, 0.1772], ["N", 0.3333, 0.6667, 0.1772], ["N", 0.3333, 0.1667, 0.1772], ["N", 0.5, 0.5, 0.1772], ["N", 0.6667, 0.8333, 0.1772], ["N", 0.5, 0.0, 0.1772], ["N", 0.6667, 0.3333, 0.1772], ["N", 0.8333, 0.6667, 0.1772], ["N", 0.8333, 0.1667, 0.1772], ["Ga", 0.0, 0.5, 0.2183], ["Ga", 0.1667, 0.8333, 0.2183], ["Ga", 0.0, 0.0, 0.2183], ["Ga", 0.1667, 0.3333, 0.2183], ["Ga", 0.3333, 0.6667, 0.2183], ["Ga", 0.3333, 0.1667, 0.2183], ["Ga", 0.5, 0.5, 0.2183], ["Ga", 0.6667, 0.8333, 0.2183], ["Ga", 0.5, 0.0, 0.2183], ["Ga", 0.6667, 0.3333, 0.2183], ["Ga", 0.8333, 0.6667, 0.2183], ["Ga", 0.8333, 0.1667, 0.2183], ["N", 0.1667, 0.6667, 0.2317], ["N", 0.3333, 1.0, 0.2317], ["N", 0.1667, 0.1667, 0.2317], ["N", 0.3333, 0.5, 0.2317], ["N", 0.5, 0.8333, 0.2317], ["N", 0.5, 0.3333, 0.2317], ["N", 0.6667, 0.6667, 0.2317], ["N", 0.8333, 1.0, 0.2317], ["N", 0.6667, 0.1667, 0.2317], ["N", 0.8333, 0.5, 0.2317], ["N", 0.0, 0.8333, 0.2317], ["N", 1.0, 0.3333, 0.2317], ["H", 0.3333, 1.0, 0.2532], ["H", 0.1667, 0.1667, 0.2532], ["H", 0.3333, 0.5, 0.2532], ["H", 0.5, 0.8333, 0.2532], ["H", 0.6667, 0.6667, 0.2532], ["H", 0.6667, 0.1667, 0.2532], ["H", 0.8333, 0.5, 0.2532], ["H", 0.0, 0.8333, 0.2532], ["H", 1.0, 0.3333, 0.2532], ["N", 0.0367, 0.6475, 0.8251], ["Si", 0.182, 0.5944, 0.6978], ["N", 0.7001, 0.0606, 0.7917], ["O", 0.536, 0.8686, 0.8531], ["N", 0.1888, 0.9635, 0.7916], ["N", 0.5957, 0.4152, 0.8645], ["O", 0.0986, 0.5803, 0.876], ["Nb", 0.4364, 0.3207, 0.9351], ["Si", 0.9444, 0.2413, 0.9366], ["N", 0.8814, 0.7034, 0.9634], ["Si", 0.8343, 0.6286, 0.7626], ["O", 0.3848, 0.6692, 0.9618], ["Si", 0.5795, 0.7882, 0.8757], ["O", 0.326, 0.7094, 0.6314], ["Si", 0.5782, 0.6923, 0.7949], ["O", 0.427, 0.9505, 0.807], ["Si", 0.1391, 0.1498, 0.9469], ["N", 0.957, 0.9386, 0.8395], ["Nb", 0.8988, 0.0593, 0.8726], ["Nb", 0.2981, 0.3759, 0.7983], ["Si", 0.1857, 0.3212, 0.858], ["O", 0.8117, 0.6861, 0.733], ["O", 0.6561, 0.6334, 0.6841], ["Nb", 0.5165, 0.6593, 0.9405], ["N", 0.5663, 0.8363, 0.6745], ["Si", 0.4105, 0.8434, 0.7818], ["O", 0.2758, 0.7315, 0.7161], ["O", 0.8055, 0.6981, 0.6283], ["O", 0.1933, 0.2123, 0.7725], ["N", 0.5563, 0.1569, 0.8414], ["O", 0.1195, 0.0186, 0.737], ["O", 0.5721, 0.6495, 0.8627], ["Nb", 0.6305, 0.0367, 0.8296], ["O", 0.9818, 0.6293, 0.7616], ["N", 0.0884, 0.4491, 0.7169], ["O", 0.9394, 0.1257, 0.9145], ["Nb", 0.6123, 0.6264, 0.7254], ["O", 0.7125, 0.8029, 0.8133], ["Si", 0.4973, 0.8254, 0.6419], ["O", 0.1675, 0.8257, 0.9641], ["O", 0.3754, 0.3456, 0.665], ["O", 0.4758, 0.9909, 0.691], ["O", 0.3414, 0.4165, 0.8676], ["O", 0.8827, 0.7333, 0.7919], ["O", 0.2419, 0.0905, 0.684], ["O", 0.8527, 0.7965, 0.9149], ["O", 0.1719, 0.3632, 0.8256], ["O", 0.2818, 0.1723, 0.9646], ["Si", 0.9966, 0.4197, 0.8863], ["Si", 0.8512, 0.8224, 0.9481], ["Nb", 0.1178, 0.3372, 0.7401], ["O", 0.4807, 0.6793, 0.7211], ["O", 0.687, 0.2848, 0.628], ["O", 0.6769, 0.2245, 0.7398], ["Si", 0.1087, 0.9976, 0.8568], ["O", 0.9333, 0.2096, 0.7517], ["Nb", 0.6441, 0.2878, 0.875], ["O", 0.2488, 0.7362, 0.7774], ["O", 0.4792, 0.5299, 0.8055], ["O", 0.7429, 0.8954, 0.8832], ["O", 0.0239, 0.0374, 0.6262], ["O", 0.8484, 0.1364, 0.6273], ["O", 0.2086, 0.2691, 0.7134], ["O", 0.1468, 0.8011, 0.6271], ["O", 0.9115, 0.6783, 0.8706], ["Nb", 0.3742, 0.0954, 0.8165], ["O", 0.3334, 0.2454, 0.8181], ["N", 0.5209, 0.9838, 0.6301], ["Si", 0.9686, 0.7752, 0.8978], ["O", 0.7494, 0.135, 0.6782], ["N", 0.5894, 0.7597, 0.6247], ["N", 0.854, 0.4079, 0.8688], ["O", 0.1319, 0.1568, 0.8634], ["Nb", 0.0926, 0.7432, 0.7922], ["O", 0.6069, 0.2919, 0.9592], ["Si", 0.6521, 0.1741, 0.9451], ["O", 0.2451, 0.4575, 0.7683], ["Si", 0.3639, 0.1918, 0.6618], ["O", 0.0814, 0.2559, 0.9592], ["N", 0.4928, 0.4865, 0.9603], ["O", 0.0093, 0.5461, 0.9632], ["Si", 0.7225, 0.9783, 0.6873], ["N", 0.8373, 0.9482, 0.6682], ["O", 0.4866, 0.9317, 0.7534], ["Nb", 0.471, 0.8594, 0.7143], ["O", 0.0588, 0.3232, 0.8739], ["O", 0.9903, 0.3846, 0.9195], ["O", 0.4999, 0.7424, 0.9058], ["O", 0.0032, 0.991, 0.9573], ["O", 0.4959, 0.2573, 0.9068], ["N", 0.8117, 0.202, 0.959], ["Si", 0.9378, 0.085, 0.646], ["N", 0.694, 0.8059, 0.958], ["Si", 0.2405, 0.1359, 0.7167], ["Si", 0.8798, 0.8686, 0.8082], ["O", 0.0322, 0.7068, 0.9186], ["O", 0.6763, 0.1944, 0.9114], ["O", 0.0534, 0.523, 0.6261], ["O", 0.1211, 0.6526, 0.6733], ["O", 0.6354, 0.6838, 0.7649], ["O", 0.2107, 0.376, 0.6271], ["O", 0.4868, 0.2112, 0.7834], ["O", 0.4771, 0.7558, 0.794], ["Si", 0.9712, 0.5819, 0.8569], ["O", 0.2763, 0.5456, 0.6781], ["O", 0.5194, 0.4388, 0.7319], ["O", 0.501, 0.4989, 0.9102], ["O", 0.2372, 0.2298, 0.9202], ["N", 0.8065, 0.1164, 0.8507], ["O", 0.3909, 0.1787, 0.7302], ["Si", 0.5074, 0.4937, 0.8752], ["O", 0.5159, 0.2235, 0.6723], ["O", 0.0376, 0.2111, 0.6678], ["N", 0.6968, 0.9609, 0.7225], ["O", 0.3391, 0.1459, 0.6296], ["O", 0.9545, 0.983, 0.7825], ["O", 0.0796, 0.9344, 0.8886], ["Nb", 0.5625, 0.2984, 0.7507], ["Si", 0.0259, 0.6918, 0.9524], ["Nb", 0.7171, 0.7547, 0.6543], ["O", 0.5314, 0.0287, 0.9592], ["Nb", 0.735, 0.0974, 0.7533], ["O", 0.2528, 0.0077, 0.8478], ["Si", 0.1549, 0.6722, 0.6402], ["Nb", 0.6148, 0.1445, 0.6553], ["O", 0.7101, 0.4683, 0.768], ["Si", 0.1153, 0.0393, 0.7715], ["Nb", 0.2178, 0.365, 0.6653]]}, "definitions": "The barrier for holes is the channel's valence edge less the insulator's, and that for electrons is the insulator's conduction edge less the channel's. By our own rule, the glass's valence edge passes over one filled level for every 20 anions, which in oxides usually puts it 0.2 to 0.7 eV under the highest, and with nitrogen can put it further. Its conduction edge passes over up to as many empty levels that are spread over fewer than ten atoms.", "run_times": ["r²SCAN and HSE06 on the channel's crystal (4 atoms): 11 s on 16 vCPUs (Intel Xeon).", "melt, quench and vibrations of the glass with PET-MAD, 6 runs (111 atoms): 1,052 to 2,644 s each on 4 vCPUs (AMD EPYC, Intel Xeon).", "r²SCAN relaxation of the glass in the DFT code, 6 runs (111 atoms): 188 to 698 s each on 16 vCPUs (AMD EPYC).", "levels of the glass in the DFT code, once with HSE06 and twice with dielectric-dependent PBE0, 6 runs (111 atoms): 223 to 380 s each on 16 vCPUs (AMD EPYC).", "melt and quench of the insulator on the channel with PET-MAD, 10 runs (296 atoms): 848 to 4,477 s each on 16 vCPUs (AMD EPYC, Intel Xeon).", "r²SCAN relaxation of the stack in the DFT code, 10 runs (386 atoms): 405 to 995 s each on 16 vCPUs (AMD EPYC, Intel Xeon)."]}